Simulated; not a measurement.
{"formula": "BaNi6P2", "space_group": "P4/mmm", "property": "relaxed structure and formation energy", "method": {"name": "r²SCAN", "program": "dft", "known_error": "On magnetic metals in our tests, it missed measured formation enthalpies by 0.08 eV per atom and volumes by 2% on average. Its competing phases and elements may have used any of our builds. Put on one zero, their energies agreed within 0.13 meV per atom in nine of ten, but about one magnetic run in fifty ended in another state."}, "notes": ["A learned potential took the relaxation's first steps, and DFT finished it. No distortion of lower symmetry was looked for, except any that an order of spins or orbitals brings, so the crystal may be unstable against one.", "The hull is built from a list of measured and predicted phases of these elements, in the same method. Most of those were relaxed by a learned potential and then loosely by DFT, which in a few left the potential's cell as it was.", "In our tests the cohesive energies of 22 transition metals missed by 0.4 eV per atom on average, and a compound carries its elements' errors in proportion.", "The states at the Fermi level are averaged over about 0.1 eV.", "A label such as Ni1 counts that element's sites, in the structure's order.", "The formation energy is relative to bcc Ba, ferromagnetic fcc Ni and black P (measured enthalpies usually start from red P or else from white P, which lies higher).", "Our list of phases has no other structure of this formula, so none was compared.", "r²SCAN can give a metal moments that are too large, or that the real one lacks, and can choose the wrong order."], "caution": "Some of these results are doubtful; see the notes after them.", "values": {"formation_energy_eV_per_atom": -0.461, "energy_above_hull_meV_per_atom": 91, "cohesive_energy_eV_per_atom": 4.54, "band_gap_eV": 0.0, "states_at_fermi_level_per_eV_per_atom": 0.9, "unenhanced_sommerfeld_coefficient_mJ_per_K2_per_mol_of_atoms": 2.11, "density_g_per_cm3": 6.86, "volume_Å3_per_atom": 14.83, "magnetic_order": "ferromagnetic", "kind_of_order_is_decided_in_this_method": false, "net_moment_μB_per_formula_unit": 1.8, "dimensions_of_bonding": 3, "is_polar": false, "nearest_neighbours_Å": {"Ni–P": 2.18, "Ni–Ni": 2.44, "Ba–P": 3.37}, "neighbours": {"Ba": "8 P at 3.37 Å [BaP₈ cube]", "Ni1": "12 Ni (8 at 2.44 and 4 at 2.73 Å) [distorted cuboctahedron]", "Ni2": "12 Ni (8 at 2.44 and 4 at 2.73 Å) and 2 P at 2.50 Å", "Ni3": "2 P at 2.18 Å (125° apart) and 8 Ni (4 at 2.44 and 4 at 2.73 Å)", "P": "5 Ni (4 at 2.18 and 1 at 2.50 Å) and 4 Ba at 3.37 Å"}, "shortest_distances_of_other_pairs_Å": {"Ba–Ni": 3.55, "Ba–Ba": 3.87}, "lowest_mixture_of_other_formulas": [{"formula": "BaNi9P5", "space_group": "P6_3/mmc", "share_of_atoms": 0.417, "formation_energy_eV_per_atom": -0.716, "structure_is_from": "the Materials Project"}, {"formula": "Ni", "share_of_atoms": 0.333}, {"formula": "BaNiP", "space_group": "Cmce", "share_of_atoms": 0.25, "formation_energy_eV_per_atom": -1.016, "structure_is_by_analogy": true}], "energy_above_that_mixture_meV_per_atom": 91}, "structure": {"cell": {"a": 3.867, "c": 8.927}, "sites": [["Ba", "1a", 0, 0, 0], ["Ni", "1b", 0, 0, 0.5], ["Ni", "1d", 0.5, 0.5, 0.5], ["Ni", "4i", 0, 0.5, 0.3336], ["P", "2h", 0.5, 0.5, 0.2201]], "relaxed_in": "r²SCAN", "before_relaxation": {"source": "a calculated one from the Alexandria database", "space_group": "P4/mmm", "cell": {"a": 3.865, "c": 9.089}, "sites": [["Ba", "1a", 0, 0, 0], ["Ni", "1b", 0, 0, 0.5], ["Ni", "1d", 0.5, 0.5, 0.5], ["Ni", "4i", 0, 0.5, 0.3288], ["P", "2h", 0.5, 0.5, 0.2151]]}}, "notes_on_the_results": {"notes": ["Through its 8 P, Ba shares faces with 4 Ba, and edges with 4 Ba. That count leaves out Ni.", "The magnetic order is undecided, since the lowest states are too close to rank with confidence."]}, "run_times": {"relaxation_and_ground_state": ["The learned potential PET-OMat, first guess at the structure, which DFT may not use (9 atoms): 10 s on 4 vCPUs (AMD EPYC).", "r²SCAN single point, 9 runs: from 8 s (9 atoms, 294 k-points, light settings) to 33 s (9 atoms, 648 k-points, spin-polarised) on 4 vCPUs (AMD EPYC), summing to 2.7 min.", "r²SCAN single point, 5 runs (spin-polarised): from 16 s (18 atoms, 150 k-points, light settings) to 35 s (36 atoms, 96 k-points, light settings) on 16 vCPUs (AMD EPYC), summing to 2.0 min.", "r²SCAN relaxation (9 atoms, 294 k-points, spin-polarised, 11 steps): 39 s on 16 vCPUs (AMD EPYC).", "r²SCAN single point with band energies (9 atoms, 648 k-points, bands at 160 k-points, spin-polarised): 25 s on 16 vCPUs (AMD EPYC).", "Together these used 60 vCPU-minutes."]}}